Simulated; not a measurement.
{"title": "HCl breaking the Si–O back bond of (*O)₃SiCl, with H₂O as the proton's relay, on α-cristobalite SiO₂(101) with 4.9 single silanols per nm²", "sort": "cleavage of a back bond", "process": "chemical etching, by neutral molecules or atoms in a vacuum, with no ions, light or solvent", "equation": "(*O)₃SiCl + HCl(g) + H₂O(g) → (*O)₂SiCl₂ + *OH + H₂O(g)", "notation": "A star marks an atom that is bound to the rest of the solid, a dot a dangling bond, and (g) one molecule or atom in the gas.", "surface": "α-cristobalite SiO₂(101) with 4.9 single silanols per nm². On the reacting Si atom, Cl took the place of OH.", "molecules": ["HCl, hydrogen chloride", "H₂O, water"], "series": [{"series": "A molecule breaks one of a surface atom's bonds (the proton's relay: H₂O; the surface: α-cristobalite SiO₂(101) with 4.9 single silanols per nm²; the site: 1; the bond: to *O (a back bond); the atom's end groups: Cl; the atom's bonds to the solid: 3)", "what_changes": "the etchant", "here": "HCl"}, {"series": "A molecule breaks one of a surface atom's bonds (the etchant: HCl; the surface: α-cristobalite SiO₂(101) with 4.9 single silanols per nm²; the site: 1; the bond: to *O (a back bond); the atom's end groups: Cl; the atom's bonds to the solid: 3)", "what_changes": "the proton's relay", "here": "H₂O"}, {"series": "A molecule breaks one of a surface atom's bonds (the etchant: HCl; the proton's relay: H₂O; the surface: α-cristobalite SiO₂(101) with 4.9 single silanols per nm²; the site: 1; the bond: to *O (a back bond); the atom's bonds to the solid: 3)", "what_changes": "the atom's end groups", "here": "Cl"}, {"series": "A molecule breaks one of a surface atom's bonds (the etchant: HCl; the proton's relay: H₂O; the atom's end groups: Cl; the atom's bonds to the solid: 3; the kind of bond: one to the solid)", "what_changes": "the surface and its site, and where an atom has unlike bonds the one that breaks", "here": "α-cristobalite SiO₂(101) with 4.9 single silanols per nm²; site 1; (*O)₃SiCl; bond to *O (a back bond)"}, {"series": "A molecule breaks one of a surface atom's bonds (the etchant: HCl; the proton's relay: H₂O; the surface: α-cristobalite SiO₂(101) with 4.9 single silanols per nm²; the site: 1; the atom's end groups at first: Cl; the kind of bond: one to the solid; the earlier steps' gas: HCl)", "what_changes": "the number of earlier steps on that atom", "here": "0, (*O)₃SiCl, bond to *O (a back bond)"}, {"series": "A molecule breaks one of a surface atom's bonds (the etchant: HX; the proton's relay: H₂O; the surface: α-cristobalite SiO₂(101) with 4.9 single silanols per nm²; the site: 1; the bond: to *O (a back bond); the atom's end groups: X; the atom's bonds to the solid: 3)", "what_changes": "the halogen X", "here": "Cl"}], "method": {"slab": "The slab was cut from the bulk crystal, with two sheets of tetrahedra. Its lowest layers are held at the bulk's places, and their cut bonds are capped with H. Its top was annealed with the learned potential PET-MAD-S 1.6, and r²SCAN+rVV10 then chose among several forms. For this record DFT relaxed all but the 40 held atoms of the slab's 111 (Si₃₂H₁₅O₆₃Cl), in a periodic cell of 12.86 by 12.86 Å at 99° (1.63 nm²) that is 25 Å high. The cell's sides and the held atoms' places were set beforehand, with our DFT code, another plane-wave PAW code.", "dft": "Plane-wave PAW DFT in VASP 6.6.1, with a cutoff of 500 eV, the Γ point alone, Gaussian smearing of 0.01 eV and a dipole correction. Each gas is one molecule in a box, at the same cutoff. The PAW datasets are VASP's Cl_h, H_GW, O_GW_new and Si, whose projectors are applied in real space on slabs. Structures were converged on r²SCAN+rVV10's own forces, to 0.03 eV/Å unless a doubt says otherwise, by our optimiser, in which a learned potential only chooses the next point. Each energy is then a single point from a fresh start, with its total moment held at a whole number. Where a closed shell on a slab had orbitals that polarise easily, or a narrow gap, a start with opposed moments was tried too, and a triplet if that won, if the gap was narrow or, in r²SCAN+rVV10, if one atom had filled and empty levels close together. A molecule with a small gap was tried at other total moments. Other methods began from r²SCAN+rVV10's moments, and on a slab kept an open shell's total. The lowest state is given, and that search can miss a lower one. The values in HSE06-D3(BJ), rev-vdW-DF2 and RPBE are such single points on r²SCAN+rVV10's structures, and not those methods' own minima or saddles. RPBE has no dispersion term, so can put a state that dispersion binds, as it does a large adsorbed molecule, far too high. Short launches in RPBE start each run, seed its spins, and print the charges of r²SCAN+rVV10's orbitals, which they then hold still. Their energies and forces, of which VASP can warn, aren't used. HSE06's exact exchange is on VASP's coarser grid (PRECFOCK = Fast), which by an estimate puts about 1% of such cases off by 0.02 to 0.05 eV, or over 10% of a small value.", "search": "Paths were searched with the potential PET-MAD (PET-MAD-S 1.6, learned from r²SCAN without spin), with D3(BJ) added. From 3 choices of reacting atoms it relaxed 169 poses with the bonds half made, tried to climb from 29 of them to saddles, and drove the bonds from 16 other starts, and found 9 paths, repeats included. 6 of the lowest paths were then tried in DFT. The record gives one that runs downhill from the gas if there is one, and otherwise the lowest, preferring those without side reactions. Each saddle has a negative curvature in DFT, and was followed down on both sides. A lower path, or another reaction altogether, may exist. Any barrier between the gas and the path's start wasn't searched for in DFT. Beside those counts, a second search from 30 new starts, with another learned potential, offered DFT two further paths. The lowest product was also sought by a second search, from new starts. Adsorbed forms were then sought again, by 236 relaxations on PET-MAD, this time also keeping those in which a proton passes to a base. DFT relaxed 2 of the new forms, which gave the adsorbed complex.", "clusters": "A value “on a cluster” is the slab's in HSE06-D3(BJ), plus the named method's less HSE06-D3(BJ)'s on H8Cl2O4Si2, which is cut from each structure around the reacting atoms, with H on its 5 cut bonds. A gas is its own cluster. Those runs are PySCF's, all-electron and scalar-relativistic (X2C), with density fitting and no counterpoise correction. The functionals are in x2c-TZVPPall with added diffuse functions, and the VV10 and rVV10 terms are evaluated on densities that were converged without them. CCSD(T) is on restricted Hartree–Fock orbitals in x2c-TZVPPall, with a frozen core, and without the empty natural orbitals that MP2 and HSE06 hardly fill. MP2 adds those orbitals and the step to x2c-QZVPPall with diffuse functions, without extrapolating. Whatever the cluster leaves out, such as most of a molecule's binding by dispersion, stays the hybrid's. As a test of the cut, the change from r²SCAN+rVV10 to HSE06-D3(BJ) in the barrier differs by 0.01 eV between cluster and slab, or 0% of that value. In six steps of deposition, ωB97M-V's values on a cluster lay a mean 0.07 eV (6%) from its values on the whole slab in our DFT code, mostly binding more, and 0.19 eV (25%) for one adsorption.", "zero_point_terms": "They are harmonic, from the vibrations of 11 atoms at and around the reacting bonds, with all the others held. DFT's are from central differences of 0.03 Å, which soften the turning of an X–H, so that a free H₂'s or HF's reads up to about 200i cm⁻¹. "}, "known_errors": ["Where 17 saddles from the same search were set against experiments, mostly for small molecules on silicon and metals, r²SCAN+rVV10's energy from the gas was off by 0.38 eV on average (70% of their mean size), and too low in 16. Against seven measured activation energies of eliminations from silanes, halodisilanes and germanes in the gas, r²SCAN+rVV10 with zero-point terms was off by 0.18 eV on average (8%), and missed our mark on the changes between like reactions (0.28 eV off, or about 100% of their mean size). On those molecules ωB97M-V (7%) and CCSD(T) (5%) met our marks. The highest step of one atom's removal didn't predict the measured activation energies of eight whole etches of Si and SiO₂, and missed our mark. Three of those, all by halogens or their atoms, had a stage for which no path to a stable product was found, and the other five were off by 0.8 eV on average (about 80%). These checks, and any counts of repeated searches, are from calculations in our DFT code, another code. The quickest 26 of 28 steps that were searched afresh in both codes had the same sort of outcome, though in one a search found only a part of the path. Their r²SCAN+rVV10 barriers and other energies differed by a mean 0.018 eV (under 2%), and by at most 0.05 eV but for two reaction energies (0.13 and 0.28 eV), whose searches probably found different products. The other 2 weren't compared.", "In a random 44 steps with a whole barrier, a harder search from another seed moved that by a mean 0.04 eV (3%), and lowered no highest saddle by over 0.05 eV, but in two it found only a barrier 0.3 or 0.5 eV (5 or 48%) higher. Of eight with a partial or stray path, it lowered one by 1.05 eV (75% of those barriers' mean). Of 11 with no barrier, it gave a saddle in one. ", "Energies are electronic ones, extrapolated to no smearing, with no zero-point, thermal or entropy terms and no spin–orbit coupling. They hold for this slab and coverage, and the slab's size wasn't varied for this case.", "A lower adsorbed form may still lie nearby. "], "doubts": ["Some of these results are doubtful; see the notes after them."], "reacting_bonds": {"mechanism_searched": "The reacting Si atom gains Cl, and the O atom from which it parts gains H. The proton goes by way of H₂O, which takes it and gives up one of its own.", "site_and_mechanism": "by a relay", "bonds_to_form": ["Si81–Cl112", "O114–H113", "O78–H115"], "bonds_to_break": ["Cl112–H113", "O114–H115", "Si81–O78"]}, "outcome": "One saddle was found on the path. The step's largest rise is from the adsorbed complex to the products apart.", "values": [{"quantity": "barrier", "definition": "The energy of the saddle less that of the adsorbed complex. The path itself starts 0.70 eV above the latter, and no barrier between those two was calculated.", "eV": {"r²SCAN+rVV10": 2.23, "CCSD(T) on a cluster": 2.31, "HSE06-D3(BJ)": 2.25, "rev-vdW-DF2": 2.17, "RPBE": 2.4, "ωB97M-V on a cluster": 2.28}, "agreement": "The slab's 3 methods with dispersion span 0.08 eV, or 4% of r²SCAN+rVV10's value.", "zero_point_term_to_add_eV": {"r²SCAN+rVV10": -0.1}}, {"quantity": "saddle's energy from the gas", "definition": "The energy of the saddle less that of the reactants apart. It's negative where the saddle lies below the gas's level.", "eV": {"r²SCAN+rVV10": 0.82, "CCSD(T) on a cluster": 1.2, "HSE06-D3(BJ)": 0.91, "rev-vdW-DF2": 0.88, "RPBE": 1.96, "ωB97M-V on a cluster": 1.01}, "agreement": "The slab's 3 methods with dispersion agree on the sign, and span 0.09 eV, or 11% of r²SCAN+rVV10's value. RPBE, without dispersion, has the same sign as r²SCAN+rVV10.", "zero_point_term_to_add_eV": {"r²SCAN+rVV10": 0.16}}, {"quantity": "reverse barrier", "definition": "The energy of the saddle less that of the path's end.", "eV": {"r²SCAN+rVV10": 0.35, "CCSD(T) on a cluster": 0.48, "HSE06-D3(BJ)": 0.35, "rev-vdW-DF2": 0.28, "RPBE": 0.55, "ωB97M-V on a cluster": 0.41}, "agreement": "The slab's 3 methods with dispersion span 0.07 eV, or 20% of r²SCAN+rVV10's value.", "zero_point_term_to_add_eV": {"r²SCAN+rVV10": -0.05}}, {"quantity": "largest rise", "definition": "Each method's own largest rise from one state to a later one, between the reactants and the products, among the states that it calculated. In r²SCAN+rVV10 it's from the adsorbed complex to the products apart. In r²SCAN+rVV10 its surface after the step lies 0.84 eV above the lowest product found, so a better way to the gas may need up to that much less.", "eV": {"r²SCAN+rVV10": 2.32, "CCSD(T) on a cluster": 2.31, "HSE06-D3(BJ)": 2.25, "rev-vdW-DF2": 2.24, "RPBE": 2.4, "ωB97M-V on a cluster": 2.28}, "agreement": "The slab's 3 methods with dispersion span 0.08 eV, or 3% of r²SCAN+rVV10's value.", "zero_point_term_to_add_eV": {"r²SCAN+rVV10": -0.14}}, {"quantity": "adsorption energy", "definition": "The energy of the adsorbed complex less that of the reactants apart. It's negative where the gas binds, and includes a proton's move to a base. Only places near the reacting sites were searched.", "eV": {"r²SCAN+rVV10": -1.4, "CCSD(T) on a cluster": -1.1, "HSE06-D3(BJ)": -1.34, "rev-vdW-DF2": -1.29, "RPBE": -0.44, "ωB97M-V on a cluster": -1.27}, "agreement": "The slab's 3 methods with dispersion agree on the sign, and span 0.11 eV, or 8% of r²SCAN+rVV10's value. RPBE, without dispersion, has the same sign as r²SCAN+rVV10.", "zero_point_term_to_add_eV": {"r²SCAN+rVV10": 0.26}}, {"quantity": "reaction energy", "definition": "The energy of the products apart less that of the reactants apart. It's negative where the step releases energy. The surface after was relaxed from this path's end, and may not be in its lowest form.", "eV": {"r²SCAN+rVV10": 0.91, "CCSD(T) on a cluster": 1.03, "HSE06-D3(BJ)": 0.9, "rev-vdW-DF2": 0.95, "RPBE": 1.31, "ωB97M-V on a cluster": 0.93}, "agreement": "The slab's 3 methods with dispersion agree on the sign, and span 0.05 eV, or 5% of r²SCAN+rVV10's value. RPBE, without dispersion, has the same sign as r²SCAN+rVV10.", "zero_point_term_to_add_eV": {"r²SCAN+rVV10": 0.12}}, {"quantity": "reaction energy to the lowest product found", "definition": "The same equation's energy, to the lowest product of a separate search over sites and conformers, which a learned potential proposed and DFT relaxed. No path to that product was calculated. This case's series take this value. Its route or site: by a relay. In it O57 is bonded to H115 and Si53; Si81 is bonded to O78, O85, Cl111 and Cl112; Cl112 is bonded to Si81; H115 is bonded to O57.", "eV": {"r²SCAN+rVV10": 0.08, "HSE06-D3(BJ)": 0.11, "rev-vdW-DF2": 0.11, "RPBE": 0.56}, "agreement": "The slab's 3 methods with dispersion agree on the sign, and span 0.03 eV. RPBE, without dispersion, has the same sign as r²SCAN+rVV10."}, {"quantity": "reaction energy before anything leaves", "definition": "The energy of the path's end less that of the reactants apart.", "eV": {"r²SCAN+rVV10": 0.47, "CCSD(T) on a cluster": 0.73, "HSE06-D3(BJ)": 0.56, "rev-vdW-DF2": 0.6, "RPBE": 1.41, "ωB97M-V on a cluster": 0.6}, "agreement": "The slab's 3 methods with dispersion agree on the sign, and span 0.13 eV, or 28% of r²SCAN+rVV10's value. RPBE, without dispersion, has the same sign as r²SCAN+rVV10.", "zero_point_term_to_add_eV": {"r²SCAN+rVV10": 0.21}}, {"quantity": "desorption energy of what leaves", "definition": "The energy of the products apart less that of the path's end. It includes the surface's relaxation afterwards, and no barrier to it was searched for. In r²SCAN+rVV10 its surface after the step lies 0.84 eV above the lowest product found, so a better way to the gas may need up to that much less.", "eV": {"r²SCAN+rVV10": 0.44, "CCSD(T) on a cluster": 0.3, "HSE06-D3(BJ)": 0.34, "rev-vdW-DF2": 0.35, "RPBE": -0.1, "ωB97M-V on a cluster": 0.34}, "agreement": "The slab's 3 methods with dispersion agree on the sign, and span 0.10 eV, or 23% of r²SCAN+rVV10's value. RPBE, without dispersion, has the opposite sign to r²SCAN+rVV10.", "zero_point_term_to_add_eV": {"r²SCAN+rVV10": -0.09}}], "rate_constants": {"about": "log₁₀ of rates in s⁻¹ over one saddle at one site, by harmonic transition-state theory. Each takes its method's energies, and r²SCAN+rVV10's quantum vibrations of the atoms that the zero-point terms cover, with those under 50 cm⁻¹ raised to that. The spread is that of the methods with dispersion. It isn't the whole error, since tunnelling, other paths, anharmonic motion and the other atoms' entropy are left out. None is given where a barrier is too low for the theory, or from a molecule that the method binds by under 3kT. They haven't been checked against measurements, and aren't rates of growth or etching.", "tables": [{"of": "From the adsorbed complex over the saddle. The molecule can desorb instead, so this doesn't rank gases by how readily they react.", "rates": [{"celsius": 25, "log10_per_second": {"r²SCAN+rVV10": -23.0, "CCSD(T) on a cluster": -24.4, "HSE06-D3(BJ)": -23.4, "rev-vdW-DF2": -22.1, "RPBE": -25.9, "ωB97M-V on a cluster": -23.9}, "spread_in_decades": 2.3}, {"celsius": 250, "log10_per_second": {"r²SCAN+rVV10": -7.3, "CCSD(T) on a cluster": -8.1, "HSE06-D3(BJ)": -7.5, "rev-vdW-DF2": -6.8, "RPBE": -8.9, "ωB97M-V on a cluster": -7.8}, "spread_in_decades": 1.3}, {"celsius": 600, "log10_per_second": {"r²SCAN+rVV10": 1.1, "CCSD(T) on a cluster": 0.7, "HSE06-D3(BJ)": 1.0, "rev-vdW-DF2": 1.4, "RPBE": null, "ωB97M-V on a cluster": 0.8}, "spread_in_decades": 0.7}]}, {"of": "Backwards from the path's end over the saddle. The molecule can desorb instead, so this doesn't rank gases by how readily they react.", "rates": [{"celsius": 25, "log10_per_second": {"r²SCAN+rVV10": 6.6, "CCSD(T) on a cluster": 4.5, "HSE06-D3(BJ)": 6.7, "rev-vdW-DF2": 7.7, "RPBE": null, "ωB97M-V on a cluster": 5.6}, "spread_in_decades": 3.2}, {"celsius": 250, "log10_per_second": {"r²SCAN+rVV10": 8.5, "CCSD(T) on a cluster": 7.3, "HSE06-D3(BJ)": 8.6, "rev-vdW-DF2": 9.2, "RPBE": null, "ωB97M-V on a cluster": 8.0}, "spread_in_decades": 1.9}, {"celsius": 600, "log10_per_second": {"r²SCAN+rVV10": 9.5, "CCSD(T) on a cluster": null, "HSE06-D3(BJ)": 9.6, "rev-vdW-DF2": 9.9, "RPBE": null, "ωB97M-V on a cluster": 9.2}}]}]}, "notes": ["In the adsorbed complex a proton is already shared or has passed to a base, and no other bond has changed. That is the lowest state found before the highest saddle."], "states": {"about": "All of these are r²SCAN+rVV10's, unless a key names another method. An atom's number is its place in the cell, and a bonded neighbour is any atom within about 1.3 times the sum of the covalent radii, which at a saddle can be a mere contact. Energies count from the surface before the step, with any arriving gas far away. An imaginary wavenumber is from DFT's curvature along a direction that the optimiser's model gave, so its size is roughly a lower limit. Stiff vibrations are the harmonic ones above 1300 cm⁻¹, of the atoms around the reacting bonds alone. A slab's gap and edges are those of the whole thin slab at its k-points, surface states and underside included, so they aren't the material's own. Where a molecule has no bound empty level, its LUMO is a state of its box. The dipole is the whole cell's, and is positive where its positive end is on top. Bader's charges are from VASP's smooth valence density, in basins that critic2 found, and in tests lay up to 0.23 e from those of our DFT code (about 6% of Si's, and 10% of H's). ", "in_order": [{"state": "the surface before the step", "is": "a minimum", "lengths_Å": {"Si81–O78": 1.61}, "bonded_neighbours_Å": {"O78": "Si81 1.61, Si54 1.62", "Si81": "O85 1.61, O78 1.61, O57 1.61, Cl111 2.04"}, "bader_charges_e": {"O78": -1.63, "Si81": 3.18}, "gap_eV": {"r²SCAN+rVV10": 6.64, "HSE06-D3(BJ)": 7.7}, "band_edges_from_the_vacuum_eV": {"r²SCAN+rVV10": {"highest_filled": -8.23, "lowest_empty": -1.58}, "HSE06-D3(BJ)": {"highest_filled": -9.13, "lowest_empty": -1.43}}, "dipole_e_Å": -0.14, "angles_deg": {"Si81–O78–Si54": 138}}, {"state": "the first arriving gas", "is": "a molecule of HCl", "lengths_Å": {"Cl112–H113": 1.28}, "stiff_vibrations_per_cm": [2979], "bonded_neighbours_Å": {"Cl112": "H113 1.28", "H113": "Cl112 1.28"}, "bader_charges_e": {"Cl112": -0.3, "H113": 0.3}, "homo_lumo_gap_eV": {"r²SCAN+rVV10": 7.79, "HSE06-D3(BJ)": 8.3}}, {"state": "the second arriving gas", "is": "a molecule of H₂O", "lengths_Å": {"O114–H115": 0.96}, "stiff_vibrations_per_cm": [1629, 3778, 3882], "bonded_neighbours_Å": {"O114": "H115 0.96, H116 0.96", "H115": "O114 0.96"}, "bader_charges_e": {"O114": -1.25, "H115": 0.62}, "homo_lumo_gap_eV": {"r²SCAN+rVV10": 7.19, "HSE06-D3(BJ)": 7.95}}, {"state": "the adsorbed complex", "is": "a minimum off the path, the lowest that was found before the step's heavy atoms react, which may lie at another site", "energy_eV": -1.4, "lengths_Å": {"O114–H113": 1.05, "Cl112–H113": 3.07, "O114–H115": 1.02, "H113–O107": 1.45, "Cl112–H110": 1.91}, "stiff_vibrations_per_cm": [1638, 1755, 2352, 2867, 3094], "bonded_neighbours_Å": {"O107": "H110 1.02, Si84 1.64", "H110": "O107 1.02", "Cl112": "none", "H113": "O114 1.05", "O114": "H116 1.00, H115 1.02, H113 1.05", "H115": "O114 1.02"}, "bader_charges_e": {"O107": -1.46, "H110": 0.64, "Cl112": -0.72, "H113": 0.7, "O114": -1.33, "H115": 0.7, "sum over the atoms from the gas": 0.05}, "gap_eV": {"r²SCAN+rVV10": 5.4, "HSE06-D3(BJ)": 6.22}, "dipole_e_Å": -0.52}, {"state": "the path's start", "is": "a minimum", "energy_eV": -0.7, "lengths_Å": {"Si81–Cl112": 3.79, "O114–H113": 1.58, "O78–H115": 5.06, "Cl112–H113": 1.35, "O114–H115": 0.96, "Si81–O78": 1.61}, "stiff_vibrations_per_cm": [1655, 2054, 3566, 3795], "bonded_neighbours_Å": {"O78": "Si81 1.61, Si54 1.62", "Si81": "O85 1.60, O78 1.61, O57 1.61, Cl111 2.05", "Cl112": "H113 1.35", "H113": "Cl112 1.35", "O114": "H115 0.96, H116 0.98", "H115": "O114 0.96"}, "bader_charges_e": {"O78": -1.63, "Si81": 3.19, "Cl112": -0.5, "H113": 0.43, "O114": -1.27, "H115": 0.64, "sum over the atoms from the gas": -0.01}, "gap_eV": {"r²SCAN+rVV10": 5.59, "HSE06-D3(BJ)": 6.43}, "dipole_e_Å": -0.34}, {"state": "the saddle", "is": "a saddle", "energy_eV": 0.82, "lengths_Å": {"Si81–Cl112": 2.16, "O114–H113": 0.97, "O78–H115": 1.18, "Cl112–H113": 2.62, "O114–H115": 1.25, "Si81–O78": 1.78}, "angles_deg": {"H113–Cl112–Si81": 75, "O78–Si81–Cl112": 127, "Cl112–H113–O114": 136, "H115–O114–H113": 109, "O114–H115–O78": 168, "Si81–O78–H115": 100}, "stiff_vibrations_per_cm": [1606, 1783, 3409, 3652], "bonded_neighbours_Å": {"O78": "H115 1.18, Si54 1.68, Si81 1.78", "Si81": "O57 1.62, O85 1.65, O78 1.78, Cl112 2.16, Cl111 2.27", "Cl112": "Si81 2.16", "H113": "O114 0.97", "O114": "H113 0.97, H116 0.98, H115 1.25", "H115": "O78 1.18, O114 1.25"}, "bader_charges_e": {"O78": -1.57, "Si81": 3.11, "Cl112": -0.74, "H113": 0.68, "O114": -1.29, "H115": 0.67}, "gap_eV": {"r²SCAN+rVV10": 5.27, "HSE06-D3(BJ)": 6.04}, "dipole_e_Å": 0.1}, {"state": "the path's end", "is": "a minimum", "energy_eV": 0.47, "lengths_Å": {"Si81–Cl112": 2.05, "O114–H113": 0.96, "O78–H115": 0.98, "Cl112–H113": 4.2, "O114–H115": 1.76, "Si81–O78": 2.79}, "stiff_vibrations_per_cm": [1633, 3329, 3709, 3821], "bonded_neighbours_Å": {"O78": "H115 0.98, Si54 1.60", "Si81": "O85 1.60, O57 1.61, Cl112 2.05, Cl111 2.07", "Cl112": "Si81 2.05", "H113": "O114 0.96", "O114": "H113 0.96, H116 0.97", "H115": "O78 0.98"}, "bader_charges_e": {"O78": -1.51, "Si81": 3.09, "Cl112": -0.74, "H113": 0.62, "O114": -1.25, "H115": 0.69}, "gap_eV": {"r²SCAN+rVV10": 6.32, "HSE06-D3(BJ)": 7.17}, "dipole_e_Å": 0.17}, {"state": "the surface after the step", "is": "a minimum", "lengths_Å": {"Si81–Cl112": 2.05, "O78–H115": 0.96, "Si81–O78": 2.8}, "stiff_vibrations_per_cm": [3769], "bonded_neighbours_Å": {"O78": "H115 0.96, Si54 1.62", "Si81": "O85 1.61, O57 1.62, Cl112 2.05, Cl111 2.05", "Cl112": "Si81 2.05", "H115": "O78 0.96"}, "bader_charges_e": {"O78": -1.5, "Si81": 3.09, "Cl112": -0.74, "H115": 0.69}, "gap_eV": {"r²SCAN+rVV10": 6.39, "HSE06-D3(BJ)": 7.22}, "band_edges_from_the_vacuum_eV": {"r²SCAN+rVV10": {"highest_filled": -8.03, "lowest_empty": -1.64}, "HSE06-D3(BJ)": {"highest_filled": -8.74, "lowest_empty": -1.52}}, "dipole_e_Å": -0.13}, {"state": "the leaving gas", "is": "a molecule of H₂O", "lengths_Å": {"O114–H113": 0.96}, "stiff_vibrations_per_cm": [1637, 3782, 3885], "bonded_neighbours_Å": {"H113": "O114 0.96", "O114": "H113 0.96, H116 0.96"}, "bader_charges_e": {"H113": 0.63, "O114": -1.24}, "homo_lumo_gap_eV": {"r²SCAN+rVV10": 7.2, "HSE06-D3(BJ)": 7.96}}]}, "structures": {"about": "Positions in Å of the reacting groups and the atoms that hold them, with the vacuum along +z. The minima and saddles are r²SCAN+rVV10's. The slab is periodic in its plane, so two bonded atoms may be printed a cell apart.", "the path's start": "Si54 4.64 0.35 11.29; O57 7.35 -1.61 11.65; O78 5.82 0.37 12.40; Si81 7.16 -0.45 12.75; O85 8.44 0.51 12.83; Cl111 6.86 -1.36 14.56; Cl112 7.50 2.11 15.52; H113 6.40 2.86 15.76; O114 5.06 3.67 15.94; H115 5.15 4.43 15.35; H116 4.42 3.09 15.48", "the saddle": "Si54 4.71 0.36 11.38; O57 7.56 -1.43 11.76; O78 5.87 0.45 12.59; Si81 7.31 -0.48 13.05; O85 8.25 0.84 12.75; Cl111 5.91 -1.97 14.04; Cl112 8.27 -0.54 14.99; H113 6.54 1.42 15.14; O114 5.98 1.91 14.51; H115 5.87 1.25 13.46; H116 5.06 2.01 14.85", "the path's end": "Si54 4.76 0.41 11.31; O57 7.69 -1.82 12.19; O78 5.98 0.62 12.33; Si81 8.06 -0.88 13.45; O85 8.54 0.56 12.96; Cl111 6.47 -0.98 14.77; Cl112 9.53 -1.48 14.73; H113 6.80 1.68 15.17; O114 6.44 2.25 14.48; H115 6.10 1.31 13.03; H116 5.54 2.46 14.77"}, "notes_on_the_results": {"doubts": ["The path's start lies 0.70 eV above the adsorbed complex. No path up to it was converged, so a higher saddle may lie there.", "Another proposed path, which might be lower, came to nothing in DFT. What stays took another site."]}, "run_times": ["search for the lowest product with the learned potential PET-MAD and D3(BJ), 2 runs (113 to 116 atoms): 420 to 422 s each on 16 vCPUs (AMD EPYC).", "search for the step's paths with the learned potential PET-MAD and D3(BJ) (116 atoms): 8,956 s on 16 vCPUs (AMD EPYC).", "starts for a second search with the learned potential PET-MAD and D3(BJ) (116 atoms): 454 s on 8 vCPUs (AMD EPYC).", "searches for saddles and their ends with a learned potential, and not DFT (116 atoms): 278 s on one shared H100.", "single points on a second search's paths with the learned potential PET-MAD and D3(BJ) (116 atoms): 854 s on 4 vCPUs (AMD EPYC).", "first guesses at the step's saddles with the learned potential PET-MAD and D3(BJ) (113 atoms): 538 s on 16 vCPUs (AMD EPYC).", "relaxations with a learned potential, and not DFT (113 atoms): 76 s on one shared H100.", "checks of the proposed structures with the learned potential PET-MAD and D3(BJ) (113 atoms): 28 s on 8 vCPUs (AMD EPYC).", "search for adsorbed complexes with the learned potential PET-MAD and D3(BJ), 2 runs (116 atoms): 1,044 to 1,083 s each on 16 vCPUs (AMD EPYC).", "single points of a molecule or a capped cluster in HSE06-D3(BJ), ωB97M-V, r²SCAN+rVV10, in a triple-zeta basis, in PySCF, 9 runs (2 to 16 atoms): 6 to 121 s each on 8 vCPUs (AMD EPYC).", "CCSD(T) of a molecule or a capped cluster in a triple-zeta basis, with MP2 in a quadruple-zeta one, in PySCF, 4 runs (2 to 11 atoms): 6 to 119 s each on 8 vCPUs (AMD EPYC).", "CCSD(T) of a molecule or a capped cluster in a triple-zeta basis, with MP2 in a quadruple-zeta one, in PySCF, 5 runs (13 to 16 atoms): 195 to 570 s each on 16 vCPUs (AMD EPYC, Intel Xeon)."]}